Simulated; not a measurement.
{"series": "Guests put into the same voids of amorphous Ni₅₅W₄₅, in which only the guest changes", "guest": "Ag", "host": "amorphous Ni₅₅W₄₅", "what": "One extra Ag atom, put in turn into each cell's roomiest void and the roomiest that lies 4.5 Å or more from that, and the lowest way that was found out of the place in which it comes to rest. That can be the site of a host atom, which it has pushed away. These are single hops, often uphill or with neighbours moving too, and not a path across the film.", "method": "Plane-wave PAW DFT in our DFT code, in neutral cells at the host's own lattice, with a Gaussian smearing of 0.1 eV and no vibrational terms. r²SCAN relaxed the atoms to about 0.025 eV/Å, and ran climbing-image elastic bands to 0.06, at the one k-point (¼, ¼, ¼) and without the program's default test that a top has only one unstable direction. Its energies are single points with a search for lower electronic states, on a shifted 2×2×2 mesh, with a smooth cutoff centred on 510 eV, and are extrapolated to no smearing. PBEsol and RPBE have the same structures, scaled to the host's volume in that functional, with no relaxation or search of their own, so a very low barrier can come out negative. They start from r²SCAN's state, or for a foreign guest from V to Ni afresh, with a moment on it.", "search": "The learned potential PET-MAD-S 1.6 let the guest fall, up to six times, to any lower state that it found within 2 Å or behind a barrier under 0.3 eV. It then pulled it in up to 16 directions until it rested in a well 2 Å or more away, and relaxed up to six of those paths. r²SCAN ran up to four of the lowest. From r²SCAN's start, another learned potential then made bands to up to 32 points around the guest, and r²SCAN ran up to three of the lowest. Where r²SCAN met a lower start, both searches proposed again from there, for up to six rounds in all. r²SCAN's lowest band from the last start that moves the guest 1.8 Å or more is given, with any that ends in a well preferred.", "definitions": "The solution energy is the cell's with the guest, less the host's and that of an atom of the guest's element. Where the host relaxed to a lower state once the guest was taken out, that state is the reference (host_settled_by_eV). The barrier is the path's top over its start, and the top over the element is the sum of those two. Any settling of the glass along the path counts in its top and end. An element's reference is its crystal, relaxed in each functional: face-centred cubic Ag. A rate is (kT/h) exp(−barrier/kT), with that prefactor assumed, for a guest that is already at the start. It ignores the hop back, and so is no rate of diffusion. Neighbours lie within 0.45 Å of the sum of the two covalent radii. Charges and volumes are Bader's, and are null where the program warned of unstable basins at or beside the guest, and for Be, whose charges proved erratic. Moments are Hirshfeld's, and in a host that is otherwise no magnet a small one on the cell alone may be an artefact. atoms_near lists those within 3.6 Å of the guest, by their x, y and z from it in Å. band is at the one k-point, and gives each image's distance of the guest from its start in Å, and its energy in eV. Of the other bands, an unfinished one was usually stopped as too high, so its top is no saddle, and one to no well ends under 0.05 eV below its top. band's_warnings are the program's own codes. estimated_change_at_a_relaxed_volume_eV comes from the pressures and the bulk modulus, and isn't included in any value.", "lab_check": "This missed its check. In 16 scored cases in glasses of metals alone, the main method's mean barrier was on average 48% from the measured activation energy of diffusion (Hahn et al., 1987; Dörner and Mehrer, 1991; Sharma et al., 1994; Faupel et al., 2003; Rigoni et al., 2024), and too low in all, where our mark was 20%. So these single hops' barriers and rates shouldn't be taken for those of long-range diffusion. Changes between guests in one glass were off by a mean of 0.18 eV, or 65% of their measured size, and 8 of the 8 over 0.3 eV had the right sign. Ag's mean barrier in CuZr was 32% over a doubtful measurement that we had set aside beforehand. No solution energy was checked.", "known_errors": "Sites differ, so in nitrides and carbides a case's mean solution energy has a standard error of about 0.24 eV (34% of its typical size), and its mean barrier one of 0.23 eV (18%). In other hosts those are 0.16 eV (26%) and 0.18 eV (16%). A missed path leaves a barrier too high, and a missed site leaves a solution energy too high and usually its barrier too low. A settling of the glass that no run exposed counts as binding, and leaves a solution energy too low. The later rounds of the search lowered the first round's top by over 0.1 eV in 161 of 791 voids. In 5% of hops the motion across the top is chiefly the host's, so the barrier of the guest's own step may differ. In 15 cases, a search twice as hard from another seed moved 90 solution energies by a mean of 0.24 eV (31% of their mean size): 22 down and 14 up by over 0.1 eV, and at worst by 2.0. It moved 88 barriers by a mean of 0.29 eV (22% of their mean size): 22 down and 24 up by over 0.1 eV, and at worst by 2.5. It moved those 15 cases' mean barriers by a mean of 0.16 eV (12% of their mean size). Going from the one k-point to the mesh moved 1309 barriers of voids and vacancies by a mean of 0.05 eV (5% of their mean size), and a 3×3×3 mesh then moved 16 voids' barriers by a mean of 0.02 eV (1% of their mean size). VASP's r²SCAN, on the same structures, differed from 23 barriers by a mean of 0.005 eV (0.5% of their mean size). The test of a top's order left 13 voids' barriers unchanged, 12 of them in metallic glasses. Three more, in trial cells of nitrides, gave no comparison, as the repeat found a lower start. No larger cell was tried.", "the_host": {"cells": "3 periodic cells with no surface, chosen from four or five for a low energy and no strong Bragg peak, though so small a cell can be partly ordered or demixed. Learned potentials quenched them from the melt (NEP89, under 1 GPa, at about 2 and 30 K/ps; PET-MAD-S 1.6 at about 60 K/ps). The learned PET-MAD-S 1.6 annealed each briefly and kept whichever of 520 or more local disturbances, swaps of unlike atoms among them, lowered it, and r²SCAN relaxed it to about zero stress. Such a glass can still settle further, and a deposited film can be more porous, less pure or crystalline.", "atoms_in_a_cell": {"Ni": 55, "W": 45}, "in_r²SCAN_without_spin": {"density_g_cm3": 14.75, "one_cell's_rough_bulk_modulus_GPa": 280, "states_at_the_Fermi_level_per_eV_and_atom": 0.85, "mean_Bader_charges_e": {"Ni": -0.38, "W": 0.46}}}, "over_the_voids": {"solution_energy_eV": {"count": 6, "mean": {"PBEsol": 1.39, "RPBE": 1.54}, "r²SCAN's_range": [0.72], "r²SCAN's_standard_error": 0.28, "methods'_agreement_beyond_0.05_eV": {"on_each_member's_sign": {"agree": 6, "disagree": 0}, "on_each_pair's_order": {"agree": 14, "disagree": 0, "too_close_to_tell": 1}}}, "barrier_eV": {"count": 6, "mean": {"r²SCAN": 1.74, "PBEsol": 1.8, "RPBE": 1.62}, "r²SCAN's_range": [2.47], "r²SCAN's_standard_error": 0.23, "methods'_agreement_beyond_0.05_eV": {"on_each_member's_sign": {"agree": 6, "disagree": 0}, "on_each_pair's_order": {"agree": 14, "disagree": 0, "too_close_to_tell": 1}}}, "top_over_the_element_eV": {"count": 6, "mean": {"r²SCAN": 3.32, "PBEsol": 3.18, "RPBE": 3.16}, "r²SCAN's_range": [2.57, 4.36], "r²SCAN's_standard_error": 0.25, "methods'_agreement_beyond_0.05_eV": {"on_each_member's_sign": {"agree": 6, "disagree": 0}, "on_each_pair's_order": {"agree": 12, "disagree": 1, "too_close_to_tell": 2}}}}, "voids": [{"cell": 1, "took_the_site_of_a_host_atom": "Ni", "solution_energy_eV": {"r²SCAN": 1.88, "PBEsol": 1.66, "RPBE": 1.77}, "barrier_eV": {"r²SCAN": 1.18, "PBEsol": 1.19, "RPBE": 1.13}, "top_over_the_element_eV": {"r²SCAN": 3.06, "PBEsol": 2.85, "RPBE": 2.9}, "end_over_start_eV": {"r²SCAN": 0.38, "PBEsol": 0.31, "RPBE": 0.28}, "log10_of_the_hop's_rate_per_s": {"100 °C": {"r²SCAN": -3.1, "PBEsol": -3.2, "RPBE": -2.4, "spread": 0.8}, "400 °C": {"r²SCAN": 4.3, "PBEsol": 4.2, "RPBE": 4.7, "spread": 0.5}}, "in_r²SCAN": {"start's_distance_from_the_void_Å": 2.0, "at_the_start": {"neighbours": {"Ni": {"count": 5, "shortest_Å": 2.41, "mean_Å": 2.55}, "W": {"count": 6, "shortest_Å": 2.62, "mean_Å": 2.85}}, "charge_e": -0.46, "volume_Å³": 15.5, "moment_μB": 0.0}, "host_atoms_displaced_over_1_Å_at_the_start": {"Ni": 3}, "rise_in_the_cell's_pressure_on_insertion_GPa": 3.55, "estimated_change_at_a_relaxed_volume_eV": {"solution_energy": -0.19, "barrier": -0.05}, "at_the_top": {"neighbours": {"Ni": {"count": 6, "shortest_Å": 2.47, "mean_Å": 2.69}, "W": {"count": 6, "shortest_Å": 2.68, "mean_Å": 2.84}}, "charge_e": -0.32, "volume_Å³": 15.6, "moment_μB": 0.0}, "moving_most_across_the_top": "Ni, 4.2 Å from the guest", "at_the_end": {"neighbours": {"Ni": {"count": 5, "shortest_Å": 2.45, "mean_Å": 2.5}, "W": {"count": 6, "shortest_Å": 2.62, "mean_Å": 2.78}}, "charge_e": -0.44, "volume_Å³": 15.0, "moment_μB": 0.0}, "jump_Å": 2.28, "neighbours_left_behind": 6, "other_atoms_that_moved_over_1_Å": ["Ni 2.9", "Ni 2.7", "W 2.1"], "band": [[0.0, 0.0], [0.3, 0.09], [0.6, 0.34], [0.8, 1.03], [1.0, 1.33], [1.1, 1.26], [1.4, 1.13], [1.7], [2.0, 1.21], [2.2, 0.88], [2.3, 0.36]], "other_bands'_tops_eV": ["1.73 (unfinished)", "1.75 (unfinished)", "1.83 (unfinished)", "1.83 (unfinished)", "4.11 (unfinished)"], "moved_with_spin": false, "rise_in_the_cell's_pressure_from_start_to_top_GPa": 0.48}}, {"cell": 1, "took_the_site_of_a_host_atom": "W", "barrier_eV": {"r²SCAN": 2.47, "PBEsol": 2.6, "RPBE": 2.42}, "end_over_start_eV": {"r²SCAN": 2.3, "PBEsol": 2.42, "RPBE": 2.27}, "log10_of_the_hop's_rate_per_s": {"100 °C": {"r²SCAN": -20.5, "PBEsol": -22.2, "RPBE": -19.8, "spread": 2.4}, "400 °C": {"r²SCAN": -5.4, "PBEsol": -6.3, "RPBE": -5.0, "spread": 1.3}}, "in_r²SCAN": {"start's_distance_from_the_void_Å": 2.0, "at_the_start": {"neighbours": {"Ni": {"count": 5, "shortest_Å": 2.49, "mean_Å": 2.8}, "W": {"count": 8, "shortest_Å": 2.68, "mean_Å": 2.84}}, "charge_e": -0.46, "volume_Å³": 15.8, "moment_μB": 0.0}, "host_atoms_displaced_over_1_Å_at_the_start": {"Ni": 2, "W": 2}, "rise_in_the_cell's_pressure_on_insertion_GPa": 3.69, "estimated_change_at_a_relaxed_volume_eV": {"solution_energy": -0.2, "barrier": -0.19}, "at_the_top": {"neighbours": {"Ni": {"count": 4, "shortest_Å": 2.43, "mean_Å": 2.52}, "W": {"count": 6, "shortest_Å": 2.61, "mean_Å": 2.95}}, "charge_e": -0.31, "volume_Å³": 16.4, "moment_μB": 0.0}, "moving_most_across_the_top": "the guest", "at_the_end": {"neighbours": {"Ni": {"count": 5, "shortest_Å": 2.46, "mean_Å": 2.56}, "W": {"count": 6, "shortest_Å": 2.71, "mean_Å": 2.85}}, "charge_e": -0.39, "volume_Å³": 16.1, "moment_μB": 0.0}, "jump_Å": 2.63, "neighbours_left_behind": 7, "other_atoms_that_moved_over_1_Å": ["W 2.6", "Ni 1.9"], "band": [[0.0, 0.0], [0.1, 0.12], [0.1, 0.32], [0.3, 0.75], [0.4, 1.08], [0.6, 1.4], [0.9, 1.65], [1.5, 2.28], [2.0, 2.52], [2.4, 2.41], [2.6, 2.35]], "other_bands'_tops_eV": ["5.04 (unfinished)", "5.48 (unfinished)", "5.48 (unfinished)"], "moved_with_spin": false, "rise_in_the_cell's_pressure_from_start_to_top_GPa": 1.44}}, {"cell": 2, "took_the_site_of_a_host_atom": "Ni", "doubts": ["Some of these results are doubtful; see the notes after them."], "solution_energy_eV": {"r²SCAN": 0.72, "PBEsol": 0.54, "RPBE": 0.77}, "barrier_eV": {"r²SCAN": 2.36, "PBEsol": 2.44, "RPBE": 2.29}, "top_over_the_element_eV": {"r²SCAN": 3.08, "PBEsol": 2.98, "RPBE": 3.06}, "end_over_start_eV": {"r²SCAN": 1.95, "PBEsol": 2.11, "RPBE": 1.87}, "log10_of_the_hop's_rate_per_s": {"100 °C": {"r²SCAN": -19.0, "PBEsol": -20.1, "RPBE": -18.1, "spread": 2.0}, "400 °C": {"r²SCAN": -4.5, "PBEsol": -5.1, "RPBE": -4.0, "spread": 1.1}}, "in_r²SCAN": {"start's_distance_from_the_void_Å": 1.3, "at_the_start": {"neighbours": {"Ni": {"count": 5, "shortest_Å": 2.47, "mean_Å": 2.64}, "W": {"count": 8, "shortest_Å": 2.67, "mean_Å": 2.89}}, "charge_e": -0.36, "volume_Å³": 15.0, "moment_μB": 0.0}, "host_atoms_displaced_over_1_Å_at_the_start": {"Ni": 1}, "rise_in_the_cell's_pressure_on_insertion_GPa": 2.9, "estimated_change_at_a_relaxed_volume_eV": {"solution_energy": -0.13, "barrier": -0.09}, "at_the_top": {"neighbours": {"Ni": {"count": 4, "shortest_Å": 2.46, "mean_Å": 2.6}, "W": {"count": 9, "shortest_Å": 2.66, "mean_Å": 2.93}}, "charge_e": -0.38, "volume_Å³": 15.4, "moment_μB": 0.0}, "moving_most_across_the_top": "Ni, 3.4 Å from the guest", "at_the_end": {"neighbours": {"Ni": {"count": 8, "shortest_Å": 2.48, "mean_Å": 2.72}, "W": {"count": 4, "shortest_Å": 2.69, "mean_Å": 2.76}}, "charge_e": -0.27, "volume_Å³": 15.8, "moment_μB": 0.0}, "jump_Å": 2.4, "neighbours_left_behind": 8, "other_atoms_that_moved_over_1_Å": ["Ni 3.8", "Ni 1.5", "W 1.1"], "band": [[0.0, 0.0], [0.1, 0.3], [0.2, 1.07], [0.2, 2.44], [0.1, 2.15], [0.2, 2.42], [0.2, 1.92], [0.3, 1.17], [0.7, 1.35], [1.7, 2.2], [2.4, 1.93]], "band's_warnings": ["neb_end_point"], "other_bands'_tops_eV": ["3.01", "4.39 (unfinished)", "4.41 (unfinished)"], "moved_with_spin": false, "rise_in_the_cell's_pressure_from_start_to_top_GPa": 0.88}, "notes_on_the_results": {"doubts": ["The motion across the top is chiefly that of other atoms, so the barrier of the hopping atom's own step may differ."]}}, {"cell": 2, "took_the_site_of_a_host_atom": "Ni", "solution_energy_eV": {"r²SCAN": 1.01, "PBEsol": 0.77, "RPBE": 0.98}, "barrier_eV": {"r²SCAN": 1.56, "PBEsol": 1.64, "RPBE": 1.44}, "top_over_the_element_eV": {"r²SCAN": 2.57, "PBEsol": 2.41, "RPBE": 2.42}, "end_over_start_eV": {"r²SCAN": -0.58, "PBEsol": -0.57, "RPBE": -0.45}, "log10_of_the_hop's_rate_per_s": {"100 °C": {"r²SCAN": -8.2, "PBEsol": -9.3, "RPBE": -6.6, "spread": 2.7}, "400 °C": {"r²SCAN": 1.5, "PBEsol": 0.9, "RPBE": 2.4, "spread": 1.5}}, "in_r²SCAN": {"start's_distance_from_the_void_Å": 2.1, "at_the_start": {"neighbours": {"Ni": {"count": 4, "shortest_Å": 2.58, "mean_Å": 2.73}, "W": {"count": 8, "shortest_Å": 2.63, "mean_Å": 2.83}}, "charge_e": -0.55, "volume_Å³": 15.8, "moment_μB": 0.0}, "host_atoms_displaced_over_1_Å_at_the_start": {"Ni": 2, "W": 1}, "rise_in_the_cell's_pressure_on_insertion_GPa": 2.92, "estimated_change_at_a_relaxed_volume_eV": {"solution_energy": -0.13, "barrier": -0.09}, "at_the_top": {"neighbours": {"Ni": {"count": 6, "shortest_Å": 2.45, "mean_Å": 2.74}, "W": {"count": 6, "shortest_Å": 2.63, "mean_Å": 2.79}}, "charge_e": -0.41, "volume_Å³": 15.6, "moment_μB": 0.0}, "moving_most_across_the_top": "Ni, 2.5 Å from the guest", "at_the_end": {"neighbours": {"Ni": {"count": 6, "shortest_Å": 2.49, "mean_Å": 2.69}, "W": {"count": 8, "shortest_Å": 2.64, "mean_Å": 2.98}}, "charge_e": -0.41, "volume_Å³": 15.6, "moment_μB": 0.0}, "jump_Å": 2.38, "neighbours_left_behind": 5, "other_atoms_that_moved_over_1_Å": ["Ni 2.6", "W 2.4"], "band": [[0.0, 0.0], [0.1, 0.09], [0.5, 0.46], [1.0, 1.14], [1.3, 1.57], [1.6, 1.57], [1.9, 1.6], [2.1, 1.2], [2.2, 0.34], [2.3, -0.31], [2.4, -0.47]], "other_bands'_tops_eV": ["1.88 (unfinished)", "3.33 (unfinished)", "3.34 (unfinished)", "3.34 (unfinished)"], "moved_with_spin": false, "rise_in_the_cell's_pressure_from_start_to_top_GPa": 0.92}}, {"cell": 3, "took_the_site_of_a_host_atom": "Ni", "barrier_eV": {"PBEsol": 1.16, "RPBE": 0.92}, "log10_of_the_hop's_rate_per_s": {"100 °C": {"r²SCAN": -2.2, "PBEsol": -2.7, "RPBE": 0.5, "spread": 3.2}, "400 °C": {"r²SCAN": 4.8, "PBEsol": 4.5, "RPBE": 6.3, "spread": 1.8}}, "host_settled_by_eV": {"r²SCAN": 0.02}, "in_r²SCAN": {"start's_distance_from_the_void_Å": 2.0, "at_the_start": {"neighbours": {"Ni": {"count": 6, "shortest_Å": 2.52, "mean_Å": 2.73}, "W": {"count": 7, "shortest_Å": 2.72, "mean_Å": 2.81}}, "charge_e": -0.4, "volume_Å³": 15.2, "moment_μB": 0.0}, "host_atoms_displaced_over_1_Å_at_the_start": {"Ni": 2}, "rise_in_the_cell's_pressure_on_insertion_GPa": 3.63, "estimated_change_at_a_relaxed_volume_eV": {"solution_energy": -0.22, "barrier": -0.07}, "at_the_top": {"neighbours": {"Ni": {"count": 5, "shortest_Å": 2.36, "mean_Å": 2.52}, "W": {"count": 6, "shortest_Å": 2.52, "mean_Å": 2.83}}, "charge_e": -0.36, "volume_Å³": 14.7, "moment_μB": 0.0, "atoms_near": "Ni 2.29 0.31 -0.46; Ni 0.40 -0.62 2.31; W -0.84 -2.29 -0.62; Ni -2.47 0.00 -0.60; Ni -1.38 2.14 0.05; W -0.83 1.19 -2.18; W 0.79 2.02 1.54; Ni -1.52 0.75 2.14; W 1.73 -2.06 -1.35; W 1.38 -2.46 1.19; W 1.27 2.68 -1.06; Ni 2.57 0.29 1.82; Ni -0.06 -1.24 -2.97; Ni 1.71 0.35 -2.85"}, "moving_most_across_the_top": "the guest", "at_the_end": {"neighbours": {"Ni": {"count": 7, "shortest_Å": 2.52, "mean_Å": 2.66}, "W": {"count": 6, "shortest_Å": 2.58, "mean_Å": 2.82}}, "charge_e": -0.39, "volume_Å³": 15.0, "moment_μB": 0.0}, "jump_Å": 3.87, "neighbours_left_behind": 11, "other_atoms_that_moved_over_1_Å": ["Ni 2.7", "Ni 2.0", "Ni 1.7", "Ni 1.5", "W 1.1", "W 1.1", "Ni 1.1", "Ni 1.1"], "band": [[0.0, 0.0], [0.3, 0.39], [0.8, 0.88], [1.2, 1.07], [1.9, 0.7], [2.2, 0.58], [2.3, 0.55], [2.8, 0.9], [3.4, 0.36], [3.8, 0.06], [3.9, -0.13]], "other_bands'_tops_eV": ["1.55 (unfinished)", "1.91 (unfinished)", "1.94 (unfinished)"], "moved_with_spin": false, "rise_in_the_cell's_pressure_from_start_to_top_GPa": 0.61}}, {"cell": 3, "took_the_site_of_a_host_atom": "Ni", "solution_energy_eV": {"r²SCAN": 1.39, "PBEsol": 1.3, "RPBE": 1.4}, "barrier_eV": {"r²SCAN": 1.78, "PBEsol": 1.77, "RPBE": 1.51}, "top_over_the_element_eV": {"r²SCAN": 3.16, "PBEsol": 3.07, "RPBE": 2.91}, "end_over_start_eV": {"r²SCAN": 1.09, "RPBE": 0.9}, "log10_of_the_hop's_rate_per_s": {"100 °C": {"r²SCAN": -11.1, "PBEsol": -11.0, "RPBE": -7.5, "spread": 3.6}, "400 °C": {"r²SCAN": -0.1, "PBEsol": -0.1, "RPBE": 1.8, "spread": 1.9}}, "in_r²SCAN": {"start's_distance_from_the_void_Å": 1.6, "at_the_start": {"neighbours": {"Ni": {"count": 9, "shortest_Å": 2.54, "mean_Å": 2.73}, "W": {"count": 6, "shortest_Å": 2.82, "mean_Å": 2.95}}, "charge_e": -0.23, "volume_Å³": 15.1, "moment_μB": 0.0, "atoms_near": "Ni -1.84 1.59 -0.76; Ni 0.02 -1.82 -1.87; Ni 0.07 0.52 2.56; Ni 2.17 0.43 1.46; Ni 0.51 1.98 -1.71; Ni -1.18 0.06 -2.53; W 0.96 -1.73 2.01; W -2.36 -1.47 -0.66; W 2.36 -1.49 -0.64; Ni 1.38 0.08 -2.51; Ni -0.06 -2.89 0.26; Ni -1.92 1.43 1.66; W 0.41 2.81 0.62; W -1.94 -1.16 2.01; W 2.94 1.11 -0.75"}, "host_atoms_displaced_over_1_Å_at_the_start": {"Ni": 2}, "rise_in_the_cell's_pressure_on_insertion_GPa": 3.46, "estimated_change_at_a_relaxed_volume_eV": {"solution_energy": -0.18, "barrier": -0.08}, "at_the_top": {"neighbours": {"Ni": {"count": 7, "shortest_Å": 2.33, "mean_Å": 2.68}, "W": {"count": 5, "shortest_Å": 2.51, "mean_Å": 2.8}}, "charge_e": -0.39, "volume_Å³": 15.0, "moment_μB": 0.0}, "moving_most_across_the_top": "Ni, 4.2 Å from the guest", "at_the_end": {"neighbours": {"Ni": {"count": 7, "shortest_Å": 2.55, "mean_Å": 2.73}, "W": {"count": 6, "shortest_Å": 2.57, "mean_Å": 2.85}}, "charge_e": -0.36, "volume_Å³": 15.4, "moment_μB": 0.0}, "jump_Å": 2.22, "neighbours_left_behind": 7, "other_atoms_that_moved_over_1_Å": ["Ni 2.5", "Ni 2.1", "W 1.7", "Ni 1.4", "W 1.0"], "band": [[0.0, 0.0], [0.2, 0.17], [0.5, 0.84], [0.7, 1.26], [0.9, 1.66], [1.2, 1.92], [1.5], [1.6, 1.91], [1.8, 1.86], [2.0, 1.48], [2.2, 1.31]], "other_bands'_tops_eV": ["2.00", "4.52 (unfinished)", "5.62 (unfinished)"], "moved_with_spin": false, "rise_in_the_cell's_pressure_from_start_to_top_GPa": 0.69}}], "run_times": ["a search for paths on the learned potential PET-MAD-S 1.6 (101 atoms): 2,762 s on 16 vCPUs (Intel Xeon).", "r²SCAN relaxations and elastic bands in our DFT code, for a guest in a void, 12 runs (101 atoms): 36 to 98 s each on one H100.", "searches for saddles and their ends with a learned potential, and not DFT, 6 runs (101 atoms): 46 to 161 s each on one shared H100.", "searches for lower electronic states, and single points in r²SCAN, PBEsol and RPBE, in our DFT code, 8 runs (100 to 101 atoms): 46 to 132 s each on one H100.", "r²SCAN relaxation of an element's crystal in our DFT code (1 atoms): 8 s on 8 vCPUs (AMD EPYC).", "PBEsol relaxation of an element's crystal in our DFT code (1 atoms): 6 s on 8 vCPUs (AMD EPYC).", "RPBE relaxation of an element's crystal in our DFT code (1 atoms): 7 s on 8 vCPUs (AMD EPYC).", "searches for lower electronic states, and single points in r²SCAN, PBEsol and RPBE, in our DFT code, 2 runs (100 atoms): 46 to 49 s each on one H200."]}